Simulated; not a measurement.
{"formula": "Sr3Ga4O9", "space_group": "P-1", "property": "point defect", "of": {"defect": "Sr on Ga's site", "site": ["Ga", "2i", 0.2511, 0.7496, 0.4434]}, "method": {"name": "r²SCAN supercell at one k-point, searched from several starting structures in PBEsol, corrected for its size, and set against HSE06's band edges, with the energies of the states that are stable or nearly so from a larger supercell of 256 atoms", "program": "VASP 6.6.1, with our DFT code for the band edges and the permittivity, and pydefect 0.10.1 for the correction", "known_error": "This sort of defect wasn't checked systematically, but donors' levels deeper than 0.1 eV were 0.4 eV from measured ones on average, and anion vacancies' 0.6 eV; formation energies were 0.5 eV off for Schottky and Frenkel pairs, nearly all in halides, and a like calculation of neutral oxygen vacancies was 0.8 eV off; those tests had no larger supercell."}, "notes": ["The remaining notes are on the crystal's structure and ground state.", "The gap in r²SCAN is typically 20 to 30% too narrow, by our tests."], "caution": "Some of these results are doubtful; see the notes after them.", "structure": {"cell": {"a": 6.752, "b": 8.037, "c": 9.721, "alpha": 85.1, "beta": 72.56, "gamma": 74.36}, "sites": [["Sr", "2i", 0.0587, 0.0521, 0.1889], ["Sr", "2i", 0.1855, 0.5684, 0.177], ["Sr", "2i", 0.3132, 0.2148, 0.4605], ["Ga", "2i", 0.2511, 0.7496, 0.4434], ["Ga", "2i", 0.3355, 0.5515, 0.7336], ["Ga", "2i", 0.3906, 0.1709, 0.8006], ["Ga", "2i", 0.4388, 0.8055, 0.919], ["O", "2i", 0.0195, 0.8168, 0.3761], ["O", "2i", 0.206, 0.3734, 0.7632], ["O", "2i", 0.2171, 0.7409, 0.6383], ["O", "2i", 0.2425, 0.0155, 0.8984], ["O", "2i", 0.292, 0.2423, 0.2027], ["O", "2i", 0.3016, 0.6359, 0.9123], ["O", "2i", 0.377, 0.5223, 0.371], ["O", "2i", 0.4104, 0.801, 0.1143], ["O", "2i", 0.4368, 0.8973, 0.3849]], "relaxed_in": "r²SCAN", "starting_structure": "a calculated one from the Materials Project"}, "values": {"host_band_gap_eV": 4.64, "stable_charges": [2, 1, 0, -1], "transition_levels": [{"charges": "+2/+1", "above_valence_band_eV": 1.02, "below_conduction_band_eV": 3.62}, {"charges": "+1/0", "above_valence_band_eV": 1.27, "below_conduction_band_eV": 3.36}, {"charges": "0/-1", "above_valence_band_eV": 2.02, "below_conduction_band_eV": 2.62}], "formation_energy_with_fermi_level_at_valence_band_top_eV": {"+3": 0.13, "+2": 0.07, "+1": 1.08, "0": 2.36, "-1": 4.38}, "formation_energy_with_fermi_level_in_mid_gap_eV": 2.06, "growth_for_these_energies": {"favours_the_defect": "most", "chemical_potentials_from_elements_at_0_K_eV": {"Sr": -4.87, "Ga": -4.06}, "in_equilibrium_with": ["O₂ gas at 1000 K and 1 bar", "solid Sr₂Ga₂O₅ from the Materials Project"]}, "opposite_growth": {"chemical_potentials_from_elements_at_0_K_eV": {"Sr": -2.69, "Ga": 0.0}, "in_equilibrium_with": ["elemental Ga", "solid SrGa₂O₄ from the Materials Project"], "adds_to_formation_energy_eV": 1.88}, "unpaired_electrons": {"+2": 1, "+1": 0, "0": 1, "-1": 0}, "capture_of_a_carrier": {"charge_before": 0, "captures": "electron", "zero_phonon_line_eV": 2.62, "relaxation_energy_eV": 1.27, "mean_phonon_energy_meV": 46, "huang_rhys_factor": 27.3, "classical_barrier_to_nonradiative_capture_eV": 0.36, "emission_peak_if_radiative_eV": 1.35, "emission_width_at_300_K_eV": 0.67}}, "ground_state": {"method": "r²SCAN", "program": "our DFT code", "energy_above_hull_meV_per_atom": 0, "magnetic_order": "none"}, "notes_on_the_results": {"notes": ["Charges from +3 to −1 were calculated, in a supercell of 96 atoms whose images lie 11.8 Å apart. There, at one mean-value k-point, away from Γ, VASP relaxed 113 defect structures with PBEsol, and then, with r²SCAN, the best at each charge that the defect held. A relaxation stops, often at its first step in the second functional, once it is predicted to gain under 4 meV more in the first or 8 meV in the second, and that gain is counted. One that runs out of steps may have up to 50 meV left. The size correction (after Kumagai and Oba) uses a static permittivity of 8.3 to 10.1 by axis. Each of three sites of Ga had its own search through the charges. The numbers here are for the site Ga1, on which the defect costs least in r²SCAN, to within 0.05 eV, at a charge of 0. Of the four sites that Ga has, only three were calculated.", "Aligned by the mean electrostatic potential, HSE06's valence-band top lies 0.77 eV below r²SCAN's, and its conduction-band bottom 0.33 eV above r²SCAN's, whose gap is 3.53 eV with the supercell's settings. Unless it is said below, a deep level stays put while those edges move, so its depth changes by that edge's shift.", "With r²SCAN, VASP also relaxed the states that are stable or nearly so in a larger supercell, of 256 atoms whose images lie 15.7 Å apart, and corrected them likewise. That changed their energies by +0.19 eV at +3, +0.17 eV at +2, +0.19 eV at +1, +0.01 eV at 0 and −0.02 eV at −1. The results include those changes, while the structures, the relaxation that follows a capture and any other state's energy are the first cell's. Counting from the valence-band top, the first cell alone gave (+2/+1) at 0.99 eV; (+1/0) at 1.46 eV; (0/−1) at 2.04 eV. A still larger cell might move (+1/0) by up to as much again, either way.", "At a charge of −1, it has 4 O at 2.31 to 2.42 Å, where Ga had 4 O at 1.81 to 1.89 Å, and lies 0.4 Å off the site. At a charge of 0, with one unpaired electron and 74% of the atoms' spin on one O, it has 5 O at 2.27 to 2.69 Å, where Ga had 4 O at 1.81 to 1.89 Å, and lies 0.5 Å off the site, and 2 O atoms have moved 0.6 to 0.8 Å off their sites. At a charge of +1, it has 6 O at 2.35 to 2.72 Å, where Ga had 4 O at 1.81 to 1.89 Å, and lies 0.7 Å off the site, and one O atom has moved 2.6 Å off its site, and two O have formed a bond of 1.49 Å. At a charge of +2, with one unpaired electron and 86% of the atoms' spin on two O, it has 6 O at 2.31 to 2.61 Å, where Ga had 4 O at 1.81 to 1.89 Å, and lies 0.8 Å off the site, and one O atom has moved 2.6 Å off its site, and two O have formed a bond of 1.35 Å.", "At a charge of +3 it or the atoms near it can rearrange, but the best such structure that was found misses being stable by 0.06 eV where it comes nearest: it has 5 O at 2.33 to 2.62 Å, where Ga had 4 O at 1.81 to 1.89 Å (of which 1 O is now 3.07 Å away), and lies 1.4 Å off the site, and 2 O atoms have moved 2.0 to 2.6 Å off their sites, and two O have formed a bond of 1.40 Å.", "At a charge of 0 the defect can capture an electron from the conduction-band bottom, which frees 2.62 eV. The atoms then move, by 4.8 amu^½ Å in mass-weighted distance, and give 1.27 eV to phonons, so the emission peaks at 1.35 eV. Of that relaxation, 0.35 eV is the correction for the cell's size, mostly for the ions' polarisation beyond it. The motion and its forces are only those within the cell. By the forces that set off that motion, the phonons' mean energy is 46 meV, and so the Huang–Rhys factor is 27. That makes the band 0.57 eV wide at half its height in the cold, and 0.67 eV at 300 K. The two states' parabolas cross 0.36 eV up, which is the classical barrier to capture without light. Any error in HSE06's gap passes into these energies. Stiff modes rule the phonons' mean energy, so the Huang–Rhys factor is a lower bound. In our tests in GaN, this method's emission peaks were 0.15 to 0.9 eV too low.", "At a charge of +3 and +1 at least one starting structure didn't settle, or rearranged the whole cell, and is left out.", "The levels on the other sites are only for information, and are from r²SCAN's energies in the first supercell, counted from HSE06's valence-band top. On Ga3 it costs 0.41 eV less in mid-gap, and has (+2/+1) at 0.10 eV; (+1/0) at 1.12 eV; (0/−1) at 1.29 eV. On Ga2 it costs as much in mid-gap, and has (+3/+2) at 0.35 eV; (+2/0) unsettled at 0.92 eV; (0/−1) at 1.92 eV, though that isn't settled. On Ga2 the levels aren't settled, since at a charge of +1 a run didn't finish or didn't settle. So a lower state on another site may have been missed.", "O₂ is taken as no richer than at 1000 K and 1 bar, and all else is at 0 K. With the Fermi level less than 0.26 eV below the conduction-band bottom its energy is below zero, so it would form until it had pushed the Fermi level back. The supercell's shape and volume were held, and the strain around this Sr reaches its images, so the formation energies may be too high or too low.", "By this method, the last hole at a charge of +2 is bound hardly more deeply, if at all, than one that traps itself in the perfect crystal, which gains 1.07 eV with its self-interaction avoided. So it may belong or pass to the host, and that charge may not be stable. This Sr has no valence electron left to give once the defect's charge is −1, so at +1 the further holes are on the host's atoms. Only the nearest neighbours are listed, so longer bonds may be left out. An element's sites are numbered in the order in which the structure lists them. HSE06 often makes so wide a gap too narrow, by a few tenths of an eV or, in the widest, by over 2 eV, so levels may lie further from one edge or both than is given, and one just inside the true gap may be missed. The edges' error also passes into the formation energies of charged states, and of those with a shallow or localised carrier."]}, "run_times": {"this_property": ["Our DFT code, r²SCAN single point (32 atoms, 24 k-points): 13 s on 4 vCPUs (Intel Xeon 6975P-C).", "Our DFT code, HSE06 single point with band energies (32 atoms, 12 k-points, bands at 7 k-points): 5.2 min on 16 vCPUs (AMD EPYC).", "Our DFT code, r²SCAN single point with band energies (32 atoms, 60 k-points, bands at 4 k-points): 36 s on 4 vCPUs (AMD EPYC 9R45).", "Our DFT code, r²SCAN DFPT Γ-point phonons, permittivity and Born charges with their ground state (32 atoms, 24 k-points, further k-points of its own for the field's response): 2.4 min on 16 vCPUs (AMD EPYC).", "pydefect, finite-size charge corrections, 119 runs: 2 to 4 s each on 4 vCPUs, summing to 4.9 min.", "Its runs, timed or not, include those on the perfect crystal, and any on an element, but not those behind its hull of competing phases."]}}